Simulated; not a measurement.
{"formula": "LaRhAl5", "space_group": "P4/mmm", "property": "orbital make-up of the electronic states", "method": {"name": "r²SCAN, with Löwdin's projections of the states", "program": "our DFT code", "known_error": "In our tests on 61 crystals, our DFT code and VASP agreed within 0.05 eV on a centre and 1 point on a share nine times in ten, but another choice of orbitals often changes a share by 10 to 60% of itself, and typically moves a centre by 0.1 eV, or by 0.3 for an early metal's d and 0.7 for a metal's p."}, "notes": ["Our DFT code projects the states on free atoms' orbitals, made orthogonal by Löwdin's method, and our own script averages over energy, so counts and shares are approximate.", "A shell's centre is the mean energy of the middle 80% of its filled states, over all its element's atoms, and its marks are the means around their 10% and 90% points. Its count includes its share of the bonds, so a formally empty shell has one too.", "Energies are from the Fermi level, and states are counted down to −12 eV, or −17 for La 5d and Al 3p. A shell may have gaps between its marks, so its centre is a mean and needn't be a level. Weight in a distant band can pull a mark far out, and the centre too.", "Densities of states are of both spins, and are converged to about 5%, except beside narrow peaks and in dips. Those at the Fermi level are averaged over about 0.1 eV, so beside a steep edge they take in its tail.", "The rest of the states lies in shells that aren't named, such as most elements' outer s, or in no orbital, as between the atoms. Most metals' empty p shells aren't projected on, so their neighbours' counts and shares take in part of that weight.", "The d shell of La is wide enough to take in part of the neighbours' states, so its weight in the filled states and at the Fermi level can be too high.", "The f shell of La is empty in the free atom, so its count is mixed in from other states, and its weight in the filled states and at the Fermi level depends much on the projection."], "values": {"filled_shells": {"La 5d": {"electrons_per_atom": 2.9, "centre_eV": -2.46, "lower_mark_eV": -5.7, "upper_mark_eV": -0.6}, "La 4f": {"electrons_per_atom": 0.1, "centre_eV": -1.57, "lower_mark_eV": -4.2, "upper_mark_eV": -0.2}, "Rh 4d": {"electrons_per_atom": 8.5, "centre_eV": -3.29, "lower_mark_eV": -5.0, "upper_mark_eV": -1.7}, "Al 3p": {"electrons_per_atom": 1.9, "centre_eV": -3.16, "lower_mark_eV": -7.8, "upper_mark_eV": -0.8}}, "states_at_the_fermi_level_per_eV_per_atom": 0.25, "mean_states_per_eV_per_atom_in_ranges_from_the_fermi_level": {"−1.5 to 0 eV": 0.49, "−0.3 to 0 eV": 0.26, "0 to 0.3 eV": 0.24, "0 to 1.5 eV": 0.37}, "shares_at_the_fermi_level_percent": {"Al 3p": 53, "La 5d": 22, "Rh 4d": 12, "La 4f": 4, "the rest": 10}, "states_at_the_fermi_level_per_eV_per_atom_of_its_element": {"La 5d": 0.38, "La 4f": 0.071, "Rh 4d": 0.21, "Al 3p": 0.19}}, "structure": {"cell": {"a": 4.361, "c": 7.111}, "sites": [["La", "1a", 0, 0, 0], ["Rh", "1b", 0, 0, 0.5], ["Al", "1c", 0.5, 0.5, 0], ["Al", "4i", 0, 0.5, 0.3128]], "relaxed_in": "r²SCAN", "starting_structure": "a calculated one from the Alexandria database"}, "ground_state": {"method": "r²SCAN", "program": "our DFT code", "energy_above_hull_meV_per_atom": 86, "magnetic_order": "none"}, "notes_on_the_results": {"notes": ["Within 1.5 eV of the Fermi level the density of states, per eV and atom and averaged over about 0.1 eV, is highest (0.88) at −1.25 eV. It stays above half of that from −1.93 to −0.93 eV, which reaches beyond those 1.5 eV. Within 1.5 eV of the Fermi level it is lowest (0.24) at +0.20 eV."]}, "run_times": {"this_property": ["Our DFT code, r²SCAN single point with density of states (7 atoms, 320 k-points, 2,250-point k-mesh for the density of states): 22 s on 4 vCPUs (AMD EPYC)."]}}